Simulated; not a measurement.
{"step": "AlH(CH3)2Cl* + NiCl* → AlH(CH3)Cl* + Ni(CH3)Cl*", "face": "NiAl(100)", "about": "Part of a network of reactions for the thermal atomic layer deposition of NiAl on itself. The slab was cut from the crystal at rev-vdW-DF2's lattice (a = 2.881 Å), and is 8.6 Å thick, with its lowest 57% of atoms held and Al outermost. In rev-vdW-DF2 its surface energy is 26% above that of the lowest face that was tried, (110), at chemical potentials midway between those of the film's equilibria with its two neighbouring solids. In rev-vdW-DF2's tests of this slab with Cl, CO and an adatom, a finer k-mesh than the energies' moved an energy of adsorption by up to 0.02 eV (1.4%), a wider cell (where the site was the same) by 0.007 eV (0.4%), and more held layers by 0.03 eV (1.9%), where the percentages are of those energies' mean size.", "method": "Plane-wave PAW DFT in our DFT code. rev-vdW-DF2 made the structures and vibrations, from starts that learned potentials proposed, and r²SCAN+rVV10, optB88-vdW and RPBE are single points on those structures. optB88-vdW is close kin to rev-vdW-DF2, so their agreement shows little, and RPBE has no dispersion, so it binds large fragments too weakly. A star marks what is adsorbed. Each fragment is alone in its cell on a clean face, where a film that grows is crowded and rough. Energies are electronic, with no zero-point energy unless they say so. The slab is Al48Ni36, with its lowest 48 atoms held, in a cell of 1.00 nm² by 27.5 Å, with a dipole correction. Its k-mesh is 2×2 shifted for structures and 3×3 shifted for energies, which are extrapolated from a Gaussian smearing of 0.2 eV. Each energy had a search for lower electronic states. rev-vdW-DF2's also tested for a magnet, and the other methods have spin only where it found one. Wavenumbers are with the slab held still, so by the reduced mass the stretch of a bond to one of its atoms is too low, by up to about half where that atom is much the lighter. Reactants and products are each at their lowest found, and apart, from runs that aren't among those timed here. Atoms count as bonded within 1.22 times the sum of their covalent radii plus 0.1 Å, and hollows of different stacking aren't told apart.", "search": "The learned potential PET-MAD began 18 scans and 40 guesses with the bonds half made, and refined the lowest, which it also tried at 24 other places. Another learned potential climbed from 32 copies of the lowest tops. DFT tried 1 of the lowest paths, and a lower one may exist. Moves between sites and conformers are taken to be faster than the step. One calculator jumped between all these structures, which is the likely cause of any warning on its trajectory's energy.", "known_errors": ["Against 15 barriers of small molecules on Ru, Rh, Ir and NiAl, derived from measurements (three are those of functionals that match molecular beams, one of them RPBE), the mean absolute error was 0.41 eV (46% of the mean size) in rev-vdW-DF2, 0.50 (55%) in r²SCAN+rVV10, 0.35 (39%) in optB88-vdW and 0.16 (18%) in RPBE. On average rev-vdW-DF2 put the 7 from the gas 0.56 eV (77%) too low, the 5 splittings on the surface 0.29 eV (31%) too low and the 3 recombinations 0.28 eV (22%) too high. In rev-vdW-DF2, 29 differences between them of over 0.2 eV (0.87 on average) were 58% off, and 86% had the right sign. So rev-vdW-DF2 missed our pass mark (0.2 eV and 25%, with differences under 50% off and 85% right in sign). RPBE met it. Trends between faces are barely tested. No measured case had a halogen, a precursor or a large ligand, or was on Mo or a silicide.", "In all 26 whole reactions that were checked against tabulated enthalpies (of metal halides, carbonyls and RuO₄), all four methods put the way from the gaseous precursor to the film too far uphill, by a mean 1.6 to 1.9 eV a molecule (47% to 57% of the mean size). Their spread doesn't show this error, and how it's shared among the steps is unknown.", "A random 162 steps were searched again on PET-MAD alone, about three times as hard and from another seed. In rev-vdW-DF2 its top was over 0.1 eV lower (about 14% of a typical barrier) in 24, and that much higher in 11. Only 10 of the lower ones were converged saddles that lead to the products, and those were at most 0.5 eV lower.", "As a test of the program alone, VASP made r²SCAN+rVV10 single points on the same structures for 1099 steps of smaller fragments without spin. Its barriers differed from our DFT code's by a mean 0.004 eV (0.6% of their mean size), and by at most 0.03."], "outcome": "The top is a saddle that was converged on DFT's forces, with a negative curvature along its mode. DFT relaxations from its two sides gave the structures before and after it. Those could stop at 0.05 eV/Å, so either may be a shelf and no true minimum. The Al–C distance is already 2.67 Å in the minimum before this saddle, as such a bond is stretched in the reactant too.", "top_above_the_reactants_eV": {"rev-vdW-DF2": 0.53, "r²SCAN+rVV10": 0.49, "optB88-vdW": 0.55, "RPBE": 0.66, "range": "0.17 eV, 30% of their mean size (0.06 eV without RPBE)"}, "reaction_energy_eV": {"rev-vdW-DF2": -0.41, "r²SCAN+rVV10": -0.57, "optB88-vdW": -0.39, "RPBE": -0.42, "range": "0.18 eV, 40% of their mean size (0.18 eV without RPBE)", "signs": "agree"}, "rates": {"about": "By transition-state theory, at kT/h over the highest in free energy of the top and the two sides, with no tunnelling, diffusion or count of equivalent paths. Where two fragments meet, a constant is per site, and is to be multiplied by both coverages. The adsorbate's atoms vibrate harmonically on a rigid slab, with imaginary modes and those under 50 cm⁻¹ raised to that, which understates the entropy of what is loosely bound.", "°C": [200, 300, 400], "forward": {"rev-vdW-DF2_zero_point_change_to_the_top_eV": -0.04, "rev-vdW-DF2_prefactor_over_the_top_at_300_°C_per_s": "4.1e+12", "log10_rate_constant_per_s": {"rev-vdW-DF2": [7.3, 8.2, 8.9], "r²SCAN+rVV10": [7.8, 8.7, 9.3], "optB88-vdW": [7.1, 8.1, 8.8], "RPBE": [5.9, 7.1, 7.9], "range": [1.9, 1.6, 1.4], "range_without_RPBE": [0.7, 0.6, 0.5]}}, "backward": {"rev-vdW-DF2_zero_point_change_to_the_top_eV": -0.04, "rev-vdW-DF2_prefactor_over_the_top_at_300_°C_per_s": "4.4e+12", "log10_rate_constant_per_s": {"rev-vdW-DF2": [2.9, 4.7, 5.9], "r²SCAN+rVV10": [1.8, 3.7, 5.1], "optB88-vdW": [3.0, 4.7, 5.9], "RPBE": [1.5, 3.5, 4.9], "range": [1.5, 1.2, 1.0], "range_without_RPBE": [1.2, 1.0, 0.8]}}}, "in_rev-vdW-DF2": {"apart": {"AlH(CH3)2Cl*": "Al to 3 Al; C to 1 Al; Cl to 1 Al; H to 1 Al", "NiCl*": "Ni to 4 Al and 1 Ni; Cl to 1 Al", "AlH(CH3)Cl*": "Al to 2 Al; Cl to 1 Al; H to 1 Al", "Ni(CH3)Cl*": "Ni to 4 Al and 1 Ni; C to 1 Al; Cl to 1 Al"}, "along_the_path": {"before": {"eV_against_the_top_on_the_structures_mesh": -0.45, "parting_Al1–C2_Å": 2.67, "forming_C2–Ni12_Å": 4.47, "bonded": "Al to 3 Al; C to 1 Al; Cl to 1 Al (×2); H to 1 Al; Ni to 4 Al and 1 Ni"}, "top": {"eV_against_the_top_on_the_structures_mesh": 0.0, "parting_Al1–C2_Å": 3.39, "forming_C2–Ni12_Å": 3.41, "bonded": "Al to 4 Al; C to 2 Al; Cl to 1 Al (×2); H to 1 Al; Ni to 4 Al and 1 Ni"}, "after": {"eV_against_the_top_on_the_structures_mesh": -0.82, "parting_Al1–C2_Å": 4.55, "forming_C2–Ni12_Å": 2.17, "bonded": "Al to 2 Al; C to 1 Al; Cl to 1 Al (×2); H to 1 Al; Ni to 4 Al and 1 Ni"}}, "at_the_top": {"bonds_to_the_slab_Å": {"Al1–Al(s)": [2.71, 3.08, 3.1, 3.1], "C2–Al(s)": [2.2, 2.28], "Cl10–Al(s)": [2.36], "H11–Al(s)": [1.72], "Ni12–Al(s)": [2.35, 2.37, 2.41, 2.48], "Ni12–Ni(s)": [2.69], "Cl13–Al(s)": [2.35]}, "own_bonds_Å": {"Al1–C6": 1.97, "Al1–Cl10": 2.33, "Al1–H11": 1.84, "Ni12–Cl13": 2.25}, "bader_charge_e": -3.83, "bader_charges_e": {"Al1": 1.36, "C2": -0.86, "C6": -0.7, "Cl10": -0.89, "Ni12": -1.27, "Cl13": -0.72}, "work_function_eV": {"clean": 4.22, "with_it": 4.34}, "d_band_centre_of_the_bonded_atoms_when_clean_eV": -1.98, "largest_move_of_a_slab_atom_Å": 0.2, "wavenumbers_cm-1": "126i 64 83 86 87 99 121 136 145 150 154 175 177 198 209 220 290 305 341 421 593 616 632 646 650 892 1168 1173 1348 1368 1397 1399 1449 2835 2873 2935 3015 3017 3027", "structure_Å": "Al1 0.00 0.00 2.19; C2 1.27 -3.12 1.82; H3 0.19 -3.09 2.06; H4 1.79 -2.41 2.47; H5 1.51 -4.14 2.16; C6 0.08 -0.66 4.04; H7 1.12 -0.66 4.41; H8 -0.30 -1.69 4.12; H9 -0.53 -0.02 4.69; Cl10 -0.71 2.22 2.31; H11 -1.72 -0.43 1.71; Ni12 4.64 -3.25 1.25; Cl13 4.27 -1.35 2.39; Al(s) -0.68 2.02 -0.04; Al(s) 1.67 0.31 0.08; Al(s) -2.20 -0.51 0.06; Al(s) 0.33 -2.14 -0.02; Al(s) 2.50 -3.63 0.06; Ni(s) 4.54 -3.20 -1.43; Al(s) 4.15 -1.22 0.05; Al(s) 6.61 -2.95 -0.02; Al(s) 4.96 -5.21 0.01"}}, "run_times": ["a search for a fragment's poses with the learned potential PET-MAD (95 atoms): 903 s on 16 vCPUs (Intel Xeon).", "a search for a step's saddles with the learned potential PET-MAD (97 atoms): 2,066 s on 16 vCPUs (AMD EPYC).", "rev-vdW-DF2 search for a saddle and its ends in our DFT code, with the learned potential PET-MAD choosing the steps, 3 runs (97 atoms): 144 to 576 s each on 16 vCPUs (AMD EPYC).", "rev-vdW-DF2 relaxation of a slab in our DFT code (84 atoms): 53 s on 16 vCPUs (Intel Xeon).", "rev-vdW-DF2 single point on a slab in our DFT code, with a search for lower electronic states, 3 runs (84 to 97 atoms): 37 to 305 s each on 16 vCPUs (AMD EPYC, Intel Xeon).", "r²SCAN+rVV10 single point on a slab in our DFT code, with a search for lower electronic states, 2 runs (84 to 97 atoms): 130 to 203 s each on 16 vCPUs (AMD EPYC).", "optB88-vdW single point on a slab in our DFT code, with a search for lower electronic states, 2 runs (84 to 97 atoms): 73 to 108 s each on 16 vCPUs (Intel Xeon).", "RPBE single point on a slab in our DFT code, with a search for lower electronic states, 2 runs (84 to 97 atoms): 39 to 44 s each on 16 vCPUs (AMD EPYC, Intel Xeon).", "searches for saddles and their ends with a learned potential, and not DFT (97 atoms): 23 s on one shared H100.", "rev-vdW-DF2 force constants of an adsorbate by finite differences in our DFT code, 3 runs (97 atoms): 324 to 508 s each on 16 vCPUs (AMD EPYC)."]}